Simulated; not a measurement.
{"formula": "NiSnTeO6", "space_group": "P-31c", "property": "infrared spectrum", "method": {"name": "r²SCAN+U (U = 2.4 eV on Ni), from the harmonic vibrations at Γ and the Born charges, with those charges from Berry phases, and with the electronic permittivity in HSE06", "program": "dft", "known_error": "In our tests of r²SCAN on 200 measured infrared and Raman lines of 41 crystals, half of the frequencies were within 1.6% and nine in ten within 7%, soft ones worst, but no intensity was compared with a measurement; none of those tests was on a magnet."}, "notes": ["In our tests HSE06's electronic permittivity was 5% below the measured one in MnO, and 7 to 25% below PBEsol+U's in four oxides.", "By symmetry, the optical modes are 3A1g + 8Eg, seen in Raman spectra alone; 5A2u + 9Eu, seen in infrared spectra alone; and 4A1u + 5A2g, seen in neither.", "Only a few kinds of bond are examined in naming a mode's motion, so it may also stretch others.", "The lines are at their harmonic, transverse frequencies. Stability away from Γ wasn't calculated. Intensities are areas, averaged over directions and for a mole of the formula as it's written. A relative one has the largest as 100, and is null where symmetry forbids the line. Brackets give the direction of the field that is absorbed. Only the main shares of the kinetic energy are given.", "The values leave out spin–orbit coupling.", "The remaining notes are on the crystal's structure and ground state.", "In our tests on oxides of divalent Mn or Ni, the gap in r²SCAN with a U was mostly too narrow, by up to 1.8 eV.", "r²SCAN+U can choose the wrong magnetic order, or give one to a crystal that really has none."], "structure": {"cell": {"a": 5.073, "c": 8.894}, "sites": [["Ni", "2c", "1/3", "2/3", 0.25], ["Sn", "2b", 0, 0, 0], ["Te", "2d", "2/3", "1/3", 0.25], ["O", "12i", 0.0173, 0.3512, 0.6296]], "relaxed_in": "r²SCAN+U (U = 2.4 eV on Ni)", "starting_structure": "a calculated one from the Alexandria database"}, "values": {"infrared_active_lines": 14, "strongest_line_cm-1": 498, "its_intensity_km_per_mol": 1437, "total_intensity_km_per_mol": 6276, "highest_polar_longitudinal_frequency_cm-1": 770, "lines": [{"frequency_cm-1": 142, "symmetry": "Eg", "relative_intensity": null, "raman_active": true, "kinetic_energy": "Te 46%, Ni 29%, O 25%"}, {"frequency_cm-1": 163, "symmetry": "Eu (⊥ c)", "relative_intensity": 3, "raman_active": false, "kinetic_energy": "Sn 82%, O 16%"}, {"frequency_cm-1": 163, "symmetry": "A2g", "relative_intensity": null, "raman_active": false, "kinetic_energy": "Ni 80%"}, {"frequency_cm-1": 176, "symmetry": "A2u (∥ c)", "relative_intensity": 11, "raman_active": false, "kinetic_energy": "Ni 56%, Sn 18%"}, {"frequency_cm-1": 184, "symmetry": "A2u (∥ c)", "relative_intensity": 15, "raman_active": false, "kinetic_energy": "O 39%, Sn 31%, Te 17%"}, {"frequency_cm-1": 184, "symmetry": "A2g", "relative_intensity": null, "raman_active": false, "kinetic_energy": "Te 65%, O 26%"}, {"frequency_cm-1": 224, "symmetry": "A1u", "relative_intensity": null, "raman_active": false, "kinetic_energy": "Sn 94%"}, {"frequency_cm-1": 224, "symmetry": "Eu (⊥ c)", "relative_intensity": 8, "raman_active": false, "kinetic_energy": "O 46%, Sn 30%, Ni 23%"}, {"frequency_cm-1": 232, "symmetry": "Eu (⊥ c)", "relative_intensity": 5, "raman_active": false, "kinetic_energy": "Sn 44%, O 39%, Te 17%"}, {"frequency_cm-1": 271, "symmetry": "Eg", "relative_intensity": null, "raman_active": true, "kinetic_energy": "O 54%, Ni 31%, Te 15%"}, {"frequency_cm-1": 311, "symmetry": "Eu (⊥ c)", "relative_intensity": 23, "raman_active": false, "kinetic_energy": "Ni 51%, O 41%"}, {"frequency_cm-1": 334, "symmetry": "Eg", "relative_intensity": null, "raman_active": true, "kinetic_energy": "O 51%, Ni 36%"}, {"frequency_cm-1": 337, "symmetry": "Eu (⊥ c)", "relative_intensity": 26, "raman_active": false, "kinetic_energy": "O 58%, Te 31%"}, {"frequency_cm-1": 338, "symmetry": "A2u (∥ c)", "relative_intensity": 2, "raman_active": false, "kinetic_energy": "O 42%, Te 30%, Sn 21%"}, {"frequency_cm-1": 355, "symmetry": "Eg", "relative_intensity": null, "raman_active": true, "kinetic_energy": "O 86%"}, {"frequency_cm-1": 372, "symmetry": "A2g", "relative_intensity": null, "raman_active": false, "kinetic_energy": "O 87%"}, {"frequency_cm-1": 397, "symmetry": "A1u", "relative_intensity": null, "raman_active": false, "kinetic_energy": "O 100%"}, {"frequency_cm-1": 437, "symmetry": "A1g", "relative_intensity": null, "raman_active": true, "kinetic_energy": "O 100%"}, {"frequency_cm-1": 447, "symmetry": "Eu (⊥ c)", "relative_intensity": 58, "raman_active": false, "kinetic_energy": "O 94%", "motion": "stretches Ni–O"}, {"frequency_cm-1": 452, "symmetry": "Eg", "relative_intensity": null, "raman_active": true, "kinetic_energy": "O 97%", "motion": "stretches Ni–O"}, {"frequency_cm-1": 468, "symmetry": "A2u (∥ c)", "relative_intensity": 37, "raman_active": false, "kinetic_energy": "O 89%", "motion": "stretches Ni–O"}, {"frequency_cm-1": 480, "symmetry": "A2g", "relative_intensity": null, "raman_active": false, "kinetic_energy": "O 91%", "motion": "stretches Ni–O"}, {"frequency_cm-1": 498, "symmetry": "Eu (⊥ c)", "relative_intensity": 100, "raman_active": false, "kinetic_energy": "O 88%", "motion": "stretches Ni–O"}, {"frequency_cm-1": 516, "symmetry": "A1g", "relative_intensity": null, "raman_active": true, "kinetic_energy": "O 100%", "motion": "stretches Ni–O"}, {"frequency_cm-1": 520, "symmetry": "Eg", "relative_intensity": null, "raman_active": true, "kinetic_energy": "O 93%", "motion": "stretches Ni–O"}, {"frequency_cm-1": 542, "symmetry": "A1u", "relative_intensity": null, "raman_active": false, "kinetic_energy": "O 98%", "motion": "stretches Ni–O"}, {"frequency_cm-1": 584, "symmetry": "Eg", "relative_intensity": null, "raman_active": true, "kinetic_energy": "O 100%", "motion": "stretches Te–O"}, {"frequency_cm-1": 634, "symmetry": "A2u (∥ c)", "relative_intensity": 74, "raman_active": false, "kinetic_energy": "O 91%", "motion": "stretches Te–O"}, {"frequency_cm-1": 640, "symmetry": "Eu (⊥ c)", "relative_intensity": 25, "raman_active": false, "kinetic_energy": "O 99%", "motion": "stretches Te–O"}, {"frequency_cm-1": 657, "symmetry": "Eg", "relative_intensity": null, "raman_active": true, "kinetic_energy": "O 95%", "motion": "stretches Te–O"}, {"frequency_cm-1": 700, "symmetry": "Eu (⊥ c)", "relative_intensity": 49, "raman_active": false, "kinetic_energy": "O 95%", "motion": "stretches Te–O"}, {"frequency_cm-1": 744, "symmetry": "A1u", "relative_intensity": null, "raman_active": false, "kinetic_energy": "O 97%", "motion": "stretches Te–O"}, {"frequency_cm-1": 748, "symmetry": "A1g", "relative_intensity": null, "raman_active": true, "kinetic_energy": "O 100%", "motion": "stretches Te–O"}, {"frequency_cm-1": 762, "symmetry": "A2g", "relative_intensity": null, "raman_active": false, "kinetic_energy": "O 88%", "motion": "stretches Te–O"}]}, "ground_state": {"method": "r²SCAN+U", "program": "dft", "energy_above_hull_meV_per_atom": 40, "magnetic_order": "antiferromagnetic"}, "notes_on_the_results": {"notes": ["The Born charges, as means over directions and each element's atoms, are 1.92 for Ni, 4.73 for Sn, 5.29 for Te and −1.99 for O. A line's dipole needn't follow from the mean Born charges, since their principal values run from 1.44 to 2.16 for Ni and from −2.90 to −1.20 for O.", "The remaining notes are on the crystal's structure and ground state.", "The crystal lies 40 meV per atom above another structure of this formula, one built by analogy with a form of NiPtTeO₆, in space group P4_2nm."]}, "run_times": {"this_property": ["r²SCAN+U finite-difference Γ-point phonons with their ground state (18 atoms, 144 k-points, spin-polarised): 5.0 min on 16 vCPUs (AMD EPYC).", "r²SCAN+U single point with Berry-phase polarisation, 10 runs (18 atoms, 320 k-points, spin-polarised): 17 to 85 s each on 16 vCPUs (AMD EPYC), summing to 9.2 min.", "HSE06 single point (18 atoms, 48 k-points, spin-polarised): 63 s on 16 vCPUs (AMD EPYC).", "HSE06 DFPT permittivity and Born charges with their ground state (18 atoms, 48 k-points, further k-points of its own for the field's response, spin-polarised): 6.0 min on 32 vCPUs (AMD EPYC).", "Together these used 7.3 vCPU-hours."]}}